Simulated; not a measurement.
{"formula": "K2GaAs2", "space_group": "P2_1/c", "property": "orbital make-up of the electronic states", "method": {"name": "r²SCAN+rVV10, with Löwdin's projections of the states", "program": "our DFT code", "known_error": "In our tests on 61 crystals, our DFT code and VASP agreed within 0.05 eV on a centre and 1 point on a share nine times in ten, but another choice of orbitals often changes a share by 10 to 60% of itself, and typically moves a centre by 0.1 eV, or by 0.3 for an early metal's d and 0.7 for a metal's p."}, "notes": ["Our DFT code projects the states on free atoms' orbitals, made orthogonal by Löwdin's method, and our own script averages over energy, so counts and shares are approximate.", "A shell's centre is the mean energy of the middle 80% of its filled states, over all its element's atoms, and its marks are the means around their 10% and 90% points. Its count includes its share of the bonds, so a formally empty shell has one too.", "Energies are from the valence-band top, and states are counted down to −17 eV. A shell may have gaps between its marks, so its centre is a mean and needn't be a level. Weight in a distant band can pull a mark far out, and the centre too.", "The shares of the highest filled and the lowest empty state are means over any states that are degenerate with them. Those within 0.3 eV can differ, since a flatter band nearby can outweigh that state.", "The rest of the states lies in shells that aren't named, such as most elements' outer s, or in no orbital, as between the atoms. Most metals' empty p shells aren't projected on, so their neighbours' counts and shares take in part of that weight.", "The remaining notes are on the crystal's structure and ground state.", "The gap in r²SCAN+rVV10 is typically 20 to 30% too narrow, by our tests."], "values": {"filled_shells": {"K 3p": {"electrons_per_atom": 6.0, "centre_eV": -14.47, "lower_mark_eV": -14.6, "upper_mark_eV": -14.3}, "Ga 4s": {"electrons_per_atom": 1.1, "centre_eV": -6.73, "lower_mark_eV": -11.3, "upper_mark_eV": -3.9}, "Ga 4p": {"electrons_per_atom": 2.0, "centre_eV": null, "lower_mark_eV": null, "upper_mark_eV": -0.9}, "As 4s": {"electrons_per_atom": 1.6, "centre_eV": -10.1, "lower_mark_eV": -11.9, "upper_mark_eV": -5.6}, "As 4p": {"electrons_per_atom": 4.0, "centre_eV": -1.98, "lower_mark_eV": -5.1, "upper_mark_eV": -0.6}}, "shares_within_0.3_eV_of_the_valence_band_top_percent": {"As 4p": 87, "Ga 4p": 6, "the rest": 7}, "shares_within_0.3_eV_of_the_conduction_band_bottom_percent": {"Ga 4p": 42, "As 4p": 22, "As 4s": 7, "Ga 4s": 2, "the rest": 27}, "shares_of_the_highest_filled_state_percent": {"As 4p": 91, "Ga 4p": 3, "the rest": 6}, "shares_of_the_lowest_empty_state_percent": {"Ga 4p": 57, "As 4p": 19, "As 4s": 2, "Ga 4s": 1, "the rest": 22}}, "structure": {"cell": {"a": 8.828, "b": 14.351, "c": 11.021, "beta": 118}, "sites": [["K", "4e", -0.0032, 0.1273, 0.0343], ["K", "4e", 0.2066, 0.1137, 0.5249], ["K", "4e", 0.4161, 0.6331, 0.0893], ["K", "4e", 0.4763, 0.1204, 0.9461], ["Ga", "4e", 0.0013, 0.0581, 0.7409], ["Ga", "4e", 0.1524, 0.716, 0.2514], ["As", "4e", 0.1046, 0.2153, 0.7729], ["As", "4e", 0.2117, 0.5523, 0.2528], ["As", "4e", 0.272, 0.5279, 0.7753], ["As", "4e", 0.3815, 0.6855, 0.7772]], "relaxed_in": "r²SCAN+rVV10", "starting_structure": "a measured one from the Crystallography Open Database"}, "ground_state": {"method": "r²SCAN+rVV10", "program": "our DFT code", "energy_above_hull_meV_per_atom": 0, "magnetic_order": "none"}, "notes_on_the_results": {"notes": ["Part of Ga 4p lies far down, among the s bands, which pull its lower mark down to −10.8 eV, and can pull its centre too, which comes out at −3.94 eV, so neither is given as a value.", "The highest energy at which K 3p holds most of the states is −14.25 eV, and the next band begins 2.30 eV above that."]}, "run_times": {"this_property": ["Our DFT code, r²SCAN+rVV10 single point with density of states (40 atoms, 3×3×3 k-mesh, 168-point k-mesh for the density of states): 5.9 min on 16 vCPUs (AMD EPYC)."]}}